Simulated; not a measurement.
{"formula": "SrBiO2Br", "space_group": "Cmcm", "property": "surface energy and band edges", "of": {"face": "(1 3 0)", "termination": "BiO2Br, with Sr at 0.14 Å beneath it as cut"}, "method": {"name": "r²SCAN on a slab, with HSE06 for the band edges that are marked so", "program": "dft", "known_error": "In our tests on ten faces, ionisation energies were on average 0.4 eV off in HSE06 and 0.8 in r²SCAN, and up to 1.1 and 1.7 too low (MgO), and seven faces' affinities 0.3 and 0.4 eV off on average, and up to 0.9 and 1.2; the surface energy is untested."}, "notes": ["The cut breaks 6.5 Sr–O (2.49 Å) and 3.3 Sr–Br (3.51 Å) bonds per nm², for the two new faces together.", "The slab is bare and stoichiometric. A learned potential (PET-OMat) chose its cut and starting positions, from which r²SCAN relaxed it, with its middle held. A reconstruction may have been missed.", "The remaining notes are on the crystal's structure and ground state.", "With spin–orbit coupling a gap in r²SCAN is usually too narrow, so it needn't be nearer the real one than the gap without."], "structure": {"cell": {"a": 5.8, "b": 12.925, "c": 5.674}, "sites": [["Sr", "4c", 0, 0.1029, 0.25], ["Bi", "4c", 0, 0.4217, 0.25], ["O", "8e", 0.268, 0, 0], ["Br", "4c", 0, 0.7555, 0.25]], "relaxed_in": "r²SCAN", "starting_structure": "a measured one from the Crystallography Open Database", "slab": {"atoms": 50, "thickness_A": 17.3, "surface_cell": {"a": 5.67, "b": 10.84, "gamma": 90.0}}}, "values": {"surface_energy_J_per_m2": 0.45, "ionisation_energy_eV": 5.38, "electron_affinity_eV": 1.72, "ionisation_energy_hse06_eV": 5.82, "electron_affinity_hse06_eV": 1.56, "gap_at_face_eV": 3.67, "tensile_surface_stress_averaged_over_directions_N_per_m": 0.4, "outer_atoms_move_out_from_slab_middle_A": {"Br": -0.02, "O": -0.09, "Bi": 0.1}}, "ground_state": {"method": "r²SCAN", "program": "dft", "energy_above_hull_meV_per_atom": 0, "magnetic_order": "none"}, "notes_on_the_results": {"notes": ["The values leave out spin–orbit coupling, which takes the crystal's gap from 3.67 to 3.44 eV, and can move both band edges.", "The remaining notes are on the crystal's structure and ground state.", "Without spin–orbit coupling, a wide gap in r²SCAN of an oxide of Bi is typically within about 10% of the measured edge of absorption."]}, "run_times": {"this_property": ["The learned potential PET-OMat, first guess at the structure, which DFT may not use (10 atoms): 11 s on 4 vCPUs (AMD EPYC).", "The learned potential PET-OMat, screening and relaxations of candidate slabs, 3 runs (at most 128 atoms): from 35 s (1 face) to 4.0 min (13 faces) on 16 vCPUs, summing to 6.4 min.", "r²SCAN relaxation in a fixed cell, 6 runs (cell with vacuum): from 11 s (20 atoms, 9 k-points, 5 steps) to 62 s (90 atoms, 4 k-points, 7 steps) on 16 vCPUs (AMD EPYC), summing to 2.8 min.", "r²SCAN single point, 9 runs: from 12 s (20 atoms, 9 k-points, cell with vacuum) to 55 s (30 atoms, 8 k-points, cell with vacuum) on 4 vCPUs (Intel Xeon), summing to 4.1 min.", "r²SCAN single point, 3 runs (cell with vacuum): from 26 s (50 atoms, 8 k-points) to 43 s (90 atoms, 6 k-points) on 16 vCPUs (AMD EPYC), summing to 97 s.", "r²SCAN single point with band energies, 3 runs (cell with vacuum): from 31 s (30 atoms, 16 k-points, bands at 28 k-points) to 1.8 min (90 atoms, 6 k-points, bands at 14 k-points) on 16 vCPUs (AMD EPYC), summing to 3.1 min.", "r²SCAN single point with band energies (10 atoms, 36 k-points, bands at 1 k-point): 11 s on 4 vCPUs (Intel Xeon).", "HSE06 single point with band energies (10 atoms, 36 k-points, bands at 2 k-points): 13 s on 16 vCPUs (AMD EPYC).", "HSE06 single point, 3 runs (cell with vacuum): from 21 s (20 atoms, 9 k-points) to 64 s (60 atoms, 2 k-points) on 16 vCPUs (AMD EPYC), summing to 2.2 min.", "Together these used 4.7 vCPU-hours.", "These runs were for 3 cuts of its faces together."]}}